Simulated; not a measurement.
{"formula": "TlCuSnCl6", "space_group": "P-31c", "property": "relaxed structure and formation energy", "method": {"name": "r²SCAN+rVV10", "program": "our DFT code"}, "notes": ["A learned potential took the relaxation's first steps, and DFT finished it. No distortion of lower symmetry was looked for, except any that an order of spins or orbitals brings, so the crystal may be unstable against one.", "The values with spin–orbit coupling rest on a further run, with no atom moved. All the others leave it out. In our tests on six compounds, our DFT code and VASP differed by 0.01 eV per atom on average in the coupling's effect on the formation energy.", "The hull is built from a list of measured and predicted phases of these elements, in the same method. Most of those were relaxed by a learned potential and then loosely by DFT, which in a few left the potential's cell as it was.", "In our tests the cohesive energies of 22 transition metals missed by 0.4 eV per atom on average, and a compound carries its elements' errors in proportion.", "Without spin–orbit coupling, which lowers free atoms of Tl, Pb, Bi and Po, the cohesive energy is too high.", "The formation energy is relative to hcp Tl, fcc Cu, grey Sn and Cl₂ molecules.", "Our list of phases has no other structure of this formula, so none was compared.", "r²SCAN binds monovalent Cu in halides too weakly against divalent Cu and the metal, by 0.3 to 0.5 eV for each Cu atom in our tests against measurement. So it makes the real CuCl, CuBr and CuI unstable, and halides with less Cu too stable.", "r²SCAN+rVV10 puts Cu's and Ag's filled d levels too high, so such a compound's gap is typically 1 to 2 eV too narrow, and can close."], "values": {"formation_energy_eV_per_atom": -1.07, "energy_above_hull_meV_per_atom": 63, "cohesive_energy_eV_per_atom": 3.05, "band_gap_eV": 0.72, "gap_is_direct": false, "least_direct_gap_eV": 0.78, "density_g_per_cm3": 3.99, "volume_Å3_per_atom": 27.75, "magnetic_order": "none", "formation_energy_with_spin_orbit_eV_per_atom": -1.047, "band_gap_with_spin_orbit_eV": 0.71, "least_direct_gap_with_spin_orbit_eV": 0.76, "dimensions_of_bonding": 3, "is_polar": false, "nearest_neighbours_Å": {"Sn–Cl": 2.46, "Cu–Cl": 2.51, "Tl–Cl": 3.14}, "neighbours": {"Tl": "6 Cl at 3.14 Å [TlCl₆ octahedron, angles 82 to 98°]", "Cu": "6 Cl at 2.51 Å [CuCl₆ octahedron, angles 82 to 96°]", "Sn": "6 Cl at 2.46 Å [SnCl₆ octahedron, angles 84 to 96°]", "Cl": "1 Sn at 2.46 Å, 1 Cu at 2.51 Å (Sn–Cl–Cu 97°) and 1 Tl at 3.14 Å"}, "shortest_distances_of_other_pairs_Å": {"Cu–Sn": 3.73}, "lowest_mixture_of_other_formulas": [{"formula": "Cu2SnCl6", "space_group": "R3", "share_of_atoms": 0.5, "formation_energy_eV_per_atom": -0.957, "structure_is_by_analogy": true}, {"formula": "Tl2SnCl6", "space_group": "Fm-3m", "share_of_atoms": 0.5, "formation_energy_eV_per_atom": -1.31, "structure_is_from": "the Materials Project"}], "energy_above_that_mixture_meV_per_atom": 63}, "structure": {"cell": {"a": 6.452, "c": 13.853}, "sites": [["Tl", "2b", 0, 0, 0], ["Cu", "2c", "1/3", "2/3", 0.25], ["Sn", "2d", "2/3", "1/3", 0.25], ["Cl", "12i", 0.0051, 0.3707, 0.6483]], "relaxed_in": "r²SCAN+rVV10", "before_relaxation": {"source": "a calculated one from the Alexandria database", "space_group": "P-31c", "cell": {"a": 6.607, "c": 14.185}, "sites": [["Tl", "2b", 0, 0, 0], ["Cu", "2c", "1/3", "2/3", 0.25], ["Sn", "2d", "2/3", "1/3", 0.25], ["Cl", "12i", 0.0061, 0.3744, 0.6499]]}}, "notes_on_the_results": {"notes": ["Through its 6 Cl, Tl shares corners with 6 Cu and 6 Sn. Through its 6 Cl, Cu shares edges with 3 Sn, and corners with 6 Tl. Through its 6 Cl, Sn shares edges with 3 Cu, and corners with 6 Tl.", "No moments survive from a start with parallel spins.", "The band gap is indirect, from a point near k = (0.33, 0.33, 0.41) to Γ. The least direct gap lies at Γ. Here k is in the reciprocal axes of the conventional cell."], "on_the_method": {"known_error": "On compounds with a large volume per atom in our tests, it missed measured formation enthalpies by 0.06 eV per atom and volumes by 1.7% on average. Its competing phases and elements may have used any of our builds. Put on one zero, their energies agreed within 0.13 meV per atom in nine of ten, but about one magnetic run in fifty ended in another state."}}, "run_times": {"relaxation_and_ground_state": ["The learned potential PET-MAD, first guess at the structure, which DFT may not use (18 atoms): 14 s on 4 vCPUs (Intel Xeon).", "Our DFT code, r²SCAN+rVV10 single point, 2 runs (18 atoms, 32 k-points): 7 s and 13 s (spin-polarised) on 4 vCPUs (AMD EPYC).", "Our DFT code, r²SCAN+rVV10 single point (18 atoms, 96 k-points): 4 s on 16 vCPUs (AMD EPYC).", "Our DFT code, r²SCAN+rVV10 relaxation, 2 runs (18 atoms): 6 s (108 k-points, 2 steps) and 44 s (48 k-points, 7 steps) on 16 vCPUs.", "Our DFT code, r²SCAN+rVV10 single point with band energies, 3 runs (18 atoms, 75 k-points): from 7 s (bands at 46 k-points) to 11 s (bands at 55 k-points) on 16 vCPUs (AMD EPYC), summing to 25 s.", "Our DFT code, r²SCAN+rVV10+SOC single point with band energies (18 atoms, 32 k-points, bands at 9 k-points): 20 s on 16 vCPUs (Intel Xeon).", "Together these used 29 vCPU-minutes."]}}